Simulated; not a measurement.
{"formula": "Y3CuGeSe7", "space_group": "P6_3", "property": "point defect", "of": {"defect": "Ge vacancy"}, "method": {"name": "HSE06 supercell at one k-point, with the atoms held where r²SCAN left them after a search in PBEsol, and corrected for its size", "program": "VASP 6.6.1, with our DFT code for the band gap and the permittivities, and pydefect 0.10.1 for the correction"}, "notes": ["Charges from +2 to −4 were calculated, in a supercell of 48 atoms whose images lie 10.3 Å apart. There, at one mean-value k-point, away from Γ, VASP relaxed 44 defect structures with PBEsol, and then, with r²SCAN, the best at each charge that the defect held. A relaxation stops, often at its first step in the second functional, once it is predicted to gain under 4 meV more in the first or 8 meV in the second, and that gain is counted. One that runs out of steps may have up to 50 meV left. The size correction (after Kumagai and Oba) uses a static permittivity of 16.2 to 16.9 by axis.", "At a charge of −2 or above, the vacancy's holes can bond the anions around it in many ways. So further starting structures brought those anions together, or moved one towards the empty site. The most promising new structures, if any, were also relaxed in r²SCAN, and count where it finds them clearly lower. A still lower one isn't ruled out.", "The remaining notes are on the crystal's structure and ground state.", "r²SCAN puts Cu's and Ag's filled d levels too high, so such a compound's gap is typically 0.6 to 1.1 eV too narrow, and can close."], "caution": "Some of these results are doubtful; see the notes after them.", "structure": {"cell": {"a": 10.267, "c": 6.18}, "sites": [["Y", "6c", 0.1406, 0.3573, 0], ["Cu", "2a", 0, 0, 0.4282], ["Ge", "2b", "1/3", "2/3", 0.5832], ["Se", "2b", "1/3", "2/3", 0.2038], ["Se", "6c", 0.0938, 0.5724, 0.7456], ["Se", "6c", 0.1064, 0.2615, 0.4491]], "relaxed_in": "r²SCAN", "starting_structure": "a calculated one from the Materials Project"}, "values": {"host_band_gap_eV": 2.06, "stable_charges": [2, 1, 0, -2, -4], "transition_levels": [{"charges": "+2/+1", "above_valence_band_eV": 0.8, "below_conduction_band_eV": 1.26}, {"charges": "+1/0", "above_valence_band_eV": 0.87, "below_conduction_band_eV": 1.19}, {"charges": "0/-2", "above_valence_band_eV": 1.01, "below_conduction_band_eV": 1.05}, {"charges": "-2/-4", "above_valence_band_eV": 1.5, "below_conduction_band_eV": 0.56}]}, "ground_state": {"method": "r²SCAN", "program": "our DFT code", "energy_above_hull_meV_per_atom": 9, "magnetic_order": "none"}, "notes_on_the_results": {"notes": ["VASP then ran HSE06 on eight of the defect's structures and on the perfect cell, with the atoms held. Those are the states that were stable in r²SCAN or might become so, and the hybrid hasn't tested any other charge. The valence-band top is the perfect cell's highest level, moved by r²SCAN's step from its k-point to the true top, and the gap of 2.1 eV is HSE06's by our DFT code.", "As the Fermi level rises through the gap, the defect's charge goes from +2 to +1, then 0, then −2, then −4. (+2/+1) lies 0.80 eV above the valence-band top and 1.26 eV below the conduction-band bottom. (+1/0) lies 0.87 eV above the valence-band top and 1.19 eV below the conduction-band bottom. (0/−2) lies 1.01 eV above the valence-band top and 1.05 eV below the conduction-band bottom. It takes more than one electron at once (negative U), and there the charge −1 lies 0.16 eV higher. (−2/−4) lies 1.50 eV above the valence-band top and 0.56 eV below the conduction-band bottom. It takes more than one electron at once (negative U), and there the charge −3 lies 0.19 eV higher.", "Counting from the valence-band top, the study from r²SCAN's energies, in the same gap, has (+2/+1) at 0.73 eV; (+1/−2) at 0.93 eV; (−2/−4) at 1.40 eV. Not all of that study's levels are settled.", "At a charge of −4, its 4 nearest Se (at first 2.36 Å away) move about 0.05 Å outwards. At a charge of −2, its 4 nearest Se (at first 2.36 Å away) move by up to 0.2 Å outwards and 0.6 Å inwards, and two Se have formed a bond of 2.41 Å. At a charge of 0, one Se atom nearby moves 1.9 Å, into the empty site, and then has 2 Se at 2.41 Å. At a charge of +1, with one unpaired electron and 65% of the atoms' spin on three Se, one Se atom nearby moves 2.3 Å, into the empty site, and then has 3 Se at 2.45 to 2.55 Å. At a charge of +2, one Se atom nearby moves 2.2 Å, into the empty site, and then has 3 Se at 2.39 to 2.42 Å.", "At a charge of +1 and +2 it has in effect become Se on Ge's site beside a vacancy of Se. No barrier to that change was calculated, so a plain vacancy may persist, with other levels. Only the nearest neighbours are listed, so longer bonds may be left out.", "The charge +1 is stable by only 0.03 eV, which is within this method's error, so it may not be stable at all."], "on_the_method": {"known_error": "This sort of defect wasn't checked systematically, but donors' levels deeper than 0.1 eV were 0.3 eV from measured ones on average, and anion vacancies' 0.5 eV."}}, "run_times": {"this_property": ["Our DFT code, r²SCAN single point (24 atoms, 36 k-points): 33 s on 4 vCPUs (AMD EPYC).", "Our DFT code, HSE06 single point with band energies (24 atoms, 45 k-points, bands at 2 k-points): 3.8 min on 32 vCPUs (AMD EPYC).", "Our DFT code, r²SCAN single point with band energies (24 atoms, 45 k-points, bands at 4 k-points): 33 s on 4 vCPUs (AMD EPYC).", "Our DFT code, r²SCAN DFPT Γ-point phonons, permittivity and Born charges with their ground state (24 atoms, 45 k-points, further k-points of its own for the field's response): 3.3 min on 16 vCPUs (AMD EPYC).", "pydefect, finite-size charge corrections, 52 runs: 2 to 3 s each on 4 vCPUs, summing to 1.8 min.", "Its runs, timed or not, include those on the perfect crystal, and the semilocal search for the defect's structures."]}}